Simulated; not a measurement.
{"formula": "C6H12CaCoO12", "space_group": "C2/c", "property": "refractive index and optical absorption", "method": {"name": "r²SCAN+U+rVV10 by independent particles, moved to HSE06's gap, without excitons, local fields, phonons or spin–orbit coupling", "program": "dft", "known_error": "We have no test on magnets, and in our tests on 54 other crystals with direct gaps over 1.2 eV, it missed the refractive index measured below the gap by 3% on average."}, "notes": ["In a magnet one shift for all transitions is crude, and those within an ion's own shell, which colour many such crystals, are missing. Local fields would lower the index and the absorption most for light polarised perpendicular to its layers. In our tests on four layered semiconductors, that index less the one within the layers was 0.2 to 0.6 too high, so a large birefringence may be half the real one, and a small one many times too small or of the wrong sign.", "The onsets share the error of HSE06's gap. In our tests on 44 magnetic insulators of 3d metals, HSE06 missed the measured gap, mostly an edge of absorption, by 0.7 eV on average, and was usually too wide.", "Coordinates of k are in the reciprocal axes of the conventional cell.", "The remaining notes are on the crystal's structure and ground state.", "In our tests on oxides, the gap in r²SCAN with a U missed measured ones by 0.5 eV on average, and was about as often too wide as too narrow.", "r²SCAN+U+rVV10 can choose the wrong magnetic order, or give one to a crystal that really has none."], "caution": "The crystal's structure or ground state is in some doubt; see the notes after the results.", "values": {"refractive_index_at_long_wavelengths": 1.61, "electronic_permittivity": 2.61, "refractive_index_at_589_nm": 1.63, "refractive_index_at_589_nm_by_polarisation": {"at 3° from a": 1.53, "along b": 1.65, "nearly perpendicular to the ab plane": 1.71}, "birefringence_at_long_wavelengths": 0.171, "birefringence_at_589_nm": 0.183, "abbe_number": 53, "onset_of_direct_absorption_at_1_per_μm_eV": 5.41, "onset_above_band_gap_eV": 0.49, "onset_of_direct_absorption_at_10_per_μm_eV": 6.73, "direct_absorption_at_589_nm_per_μm": 0, "efficiency_of_an_ideal_solar_cell_0.5_μm_thick_by_direct_absorption_percent": 0.0}, "structure": {"cell": {"a": 13.431, "b": 7.531, "c": 12.992, "beta": 119.92}, "sites": [["Ca", "4e", 0, 0.1222, 0.25], ["Co", "4c", 0.25, 0.25, 0], ["H", "8f", 0.0385, 0.1926, 0.9721], ["H", "8f", 0.1027, 0.2982, 0.092], ["H", "8f", 0.111, 0.3843, 0.623], ["H", "8f", 0.1489, 0.3282, 0.4507], ["H", "8f", 0.1661, 0.1404, 0.5092], ["H", "8f", 0.251, 0.339, 0.7395], ["C", "8f", 0.1255, 0.1712, 0.7376], ["C", "8f", 0.1572, 0.4953, 0.2902], ["C", "8f", 0.161, 0.3523, 0.717], ["O", "8f", 0.0706, 0.0713, 0.6495], ["O", "8f", 0.1087, 0.2203, 0.4515], ["O", "8f", 0.1039, 0.2714, 0.0192], ["O", "8f", 0.1142, 0.352, 0.2367], ["O", "8f", 0.1509, 0.1192, 0.8412], ["O", "8f", 0.2, 0.4868, 0.9016]], "relaxed_in": "r²SCAN+U+rVV10 (U = 2.3 eV on Co)", "starting_structure": "a measured one from the Crystallography Open Database"}, "ground_state": {"method": "r²SCAN+U+rVV10", "program": "dft", "energy_above_hull_meV_per_atom": 69, "magnetic_order": "antiferromagnetic", "kind_of_order_is_decided_in_this_method": false}, "notes_on_the_results": {"notes": ["Every transition is moved up by 1.04 eV, which makes the least direct gap 4.91 eV, as in HSE06. That is also its band gap.", "The transition across r²SCAN+U+rVV10's least direct gap, at the zone-boundary point k = (0.5, 0.5, −0.5), is forbidden or nearly so: its Kane energy 2|p|²/m is under 0.01 eV. The first transition at that point whose mean Kane energy is 1 eV or more lies 2.46 eV higher.", "Direct absorption that is under 1 per μm, but can still matter in a thick piece, begins at the least direct gap of 4.91 eV.", "Some polarisation reaches 1 per μm at 5.14 eV, and at 6.23 eV all of them do, a spread of 1.10 eV. The first polarisation lies nearly perpendicular to the ab plane and the last at 9° from a, 74° apart. In between, the strongest absorption falls back to 1.6 per μm, at 5.81 eV.", "Up to 12 eV, the mean ε₂, smoothed by 0.1 eV, has peaks of 2.8 at 8.0 eV and 2.1 at 10.4 eV.", "The remaining notes are on the crystal's structure and ground state.", "The magnetic order is undecided, since the lowest states are too close to rank with confidence."]}, "run_times": {"this_property": ["HSE06 single point with band energies (64 atoms, 12 k-points, bands at 4 k-points, spin-polarised): 5.7 min on 16 vCPUs (Intel Xeon).", "r²SCAN+U+rVV10 single point with independent-particle optics (64 atoms, 75 k-points, 300 bands, k·p interpolation between the k-points, spin-polarised): 7.5 min on 16 vCPUs (Intel Xeon).", "r²SCAN+U+rVV10 single point with independent-particle optics (64 atoms, 75 k-points, 1 k-point for the optics, 113 empty bands, spin-polarised): 6.5 min on 16 vCPUs (Intel Xeon).", "Together these used 5.2 vCPU-hours."]}}